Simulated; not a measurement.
{"formula": "Ti4InN", "space_group": "Cmcm", "property": "vacancy", "of": {"defect": "In vacancy", "ends_as": "Ti on In's site beside a vacancy of Ti", "charge": 0}, "method": {"name": "r²SCAN supercell, relaxed in a fixed cell", "program": "dft", "known_error": "In 25 pure metals the vacancy's energy was 0.3 eV from the measured one on average and up to 1.1 eV off; no alloy or metallic compound was checked, and of magnetic compounds only two oxides, whose O vacancies were 0.3 and 0.9 eV too high."}, "notes": ["It is in a ferrimagnetic supercell of 48 atoms that repeats every 9.5 Å.", "In the compound the chemical potential of In is at most its element's, and wherever it is lower, the vacancy costs less by as much."], "caution": "The crystal's structure or ground state is in some doubt; see the notes after the results.", "structure": {"cell": {"a": 4.417, "b": 14.23, "c": 5.828}, "sites": [["Ti", "4a", 0, 0, 0], ["Ti", "4c", 0, 0.395, 0.25], ["Ti", "8f", 0, 0.2013, 0.5042], ["In", "4c", 0, 0.608, 0.25], ["N", "4c", 0, 0.8997, 0.25]], "relaxed_in": "r²SCAN", "starting_structure": "a calculated one from the Alexandria database"}, "values": {"formation_energy_with_its_atom_put_in_its_element_eV": 2.25, "the_same_with_no_atom_moved_eV": 3.93, "element_as": "tetragonal In (space group I4/mmm)", "change_of_net_moment_muB": null}, "ground_state": {"method": "r²SCAN", "program": "dft", "energy_above_hull_meV_per_atom": 66, "magnetic_order": "ferrimagnetic", "kind_of_order_is_decided_in_this_method": false}, "notes_on_the_results": {"notes": ["Relaxing moves the nearest atoms: 13 Ti by between 3.03 Å inwards and 0.03 Å outwards. One Ti atom moves into the empty site and leaves its own, so the defect is an antisite beside a vacancy of Ti. The distances that shorten by 0.4 Å or more, to under 3.6 Å, are 1 Ti–Ti from 5.15 to 2.82 Å, 2 Ti–Ti from 3.91 to 2.86 Å, 1 Ti–Ti from 5.92 to 2.96 Å, 2 Ti–Ti from 4.79 to 2.98 Å and 2 Ti–Ti from 5.59 to 3.01 Å.", "It changes the crystal's net moment by −0.99 μB. The supercell loses most of its net moment, so a lone defect's effect on the moment may be very different. The defect is counted from a perfect supercell that has only 1.3 μB at these runs' smearing and k-points, against 2.3 at the crystal's own, so its moment is unsure.", "One In lies 5.1 Å away, about as far as the supercell reaches, yet its bond to one Ti, which is 4.4 Å from the defect, goes from 2.97 to 3.08 Å. So the distortion may be that of the defect and its copies together, and a lone one's may differ. Those distances are from the nearer of the moved atom's old and new sites. A learned potential (PET-OMat) gave DFT its first guess, and found no other low minimum by pushing the atoms around this vacancy. The potential also relaxed nearby atoms of other elements into the empty site. Only its lowest result was a further starting structure for DFT, with one Ti moved in from 3.1 Å away. That led to the lowest form. A form with the site still empty could persist behind a barrier, which wasn't calculated. Such a search can miss a still lower form. Also relaxed: the same site from its first guess, 1.56 eV higher (its largest move is Ti's 0.08 Å).", "The remaining notes are on the crystal's structure and ground state.", "DFT often gives a metal weak moments that the real one lacks, so this one's may not be real."]}, "run_times": {"this_property": ["The learned potential PET-OMat, relaxations of a supercell with a vacancy (47 atoms, 1 defect position): 30 s on 16 vCPUs (AMD EPYC).", "r²SCAN relaxation in a fixed cell (47 atoms, 24 k-points, spin-polarised, 6 steps): 5.6 min on 16 vCPUs (Intel Xeon).", "r²SCAN single point, 3 runs (spin-polarised): from 77 s (12 atoms, 864 k-points) to 5.0 min (47 atoms, 6×6×6 k-mesh) on 16 vCPUs (Intel Xeon), summing to 7.9 min.", "r²SCAN single point (12 atoms, 96 k-points, spin-polarised): 38 s on 4 vCPUs (Intel Xeon).", "r²SCAN relaxation in a fixed cell, 2 runs (24 k-points, spin-polarised, 5 steps): 8.0 min (48 atoms) and 11 min (47 atoms) on 16 vCPUs (Intel Xeon).", "r²SCAN single point (47 atoms, 6×6×6 k-mesh, spin-polarised): 15 min on 32 vCPUs (Intel Xeon).", "r²SCAN single point (47 atoms, 24 k-points, spin-polarised): 6.6 min on 4 vCPUs (Intel Xeon).", "Together these used 17 vCPU-hours.", "Its runs, timed or not, include those on the perfect crystal, but not any shared ones behind its element's energy.", "Besides those, the learned potential PET-OMat, relaxations with an atom of another element moved into the empty site: 6 min on 16 vCPUs (AMD EPYC), for 64 vacancies at once."]}}